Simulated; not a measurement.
{"formula": "BaGaBi2", "space_group": "C2/c", "property": "optical response and colour of a metal", "method": {"name": "r²SCAN+rVV10", "program": "dft", "known_error": "In our tests on 21 metals, its reflectance near 633 nm missed the measured one by 4 percentage points in the median, but by 19 to 28 in copper, TiN and AuAl₂, and in an earlier test by 38 in VN."}, "notes": ["The spectrum is that of independent particles, without local fields or spin–orbit coupling. The free electrons' damping isn't calculated, but taken as 0.1 eV. The transitions between bands are smeared by 0.1 eV, and their lifetimes, which would smooth peaks and dips, are left out.", "A reflectance is a flat surface's at normal incidence, and the colour is that of its mirror reflection in daylight. They and ε are means over polarisations. The film is free-standing and has that mean ε, and the sunlight is AM1.5G. The sphere is far smaller than the wavelength, and a value for a range is a mean over photon energy.", "The lowest plasmon is taken as the first energy at which ε₁ rises through zero with an ε₂ under 2, or under 5 if that zero is sharp. The strongest peak of energy loss can lie far higher. Over 8 eV ε₁ often grazes zero, so the plasmon can be many eV wide, and another zero could have counted. Its energy hasn't been tested against measurement."], "values": {"unscreened_plasma_energy_of_free_electrons_eV": 3.29, "least_unscreened_plasma_energy_over_polarisations_eV": 2.33, "polarisation_of_plasmon_and_onset": "in the direction in which the crystal conducts best", "lowest_plasmon_eV": 10.83, "interband_onset_eV": null, "reflectance_percent": {"450 nm": 55, "550 nm": 55, "633 nm": 51, "650 nm": 51}, "permittivity_at_633_nm": {"ε1": 8.7, "ε2": 22}, "interband_ε2": {"0.5 eV": 18, "0.75 eV": 19, "1 eV": 17, "1.25 eV": 17, "1.5 eV": 20, "2 eV": 22, "3 eV": 15, "5 eV": 6.9}, "colour_CIELAB": {"L*": 78, "a*": -2, "b*": -1, "C*": 3}, "sunlight_absorbed_by_an_opaque_piece_percent": 48, "daylight_through_a_10_nm_film_percent": 19, "width_of_hyperbolic_range_eV": 0.0, "absorption_of_a_small_sphere_in_water_um2_per_um3": {"400 to 700 nm": 12, "700 to 1350 nm": 4.7}, "mean_interband_ε2_from_800_to_2500_nm": 18}, "structure": {"cell": {"a": 6.767, "b": 13.019, "c": 6.726, "beta": 118.47}, "sites": [["Ba", "4e", 0, 0.1373, 0.25], ["Ga", "4e", 0, 0.7259, 0.25], ["Bi", "8f", 0.1908, 0.3916, 0.1434]], "relaxed_in": "r²SCAN+rVV10", "starting_structure": "a calculated one from the Alexandria database"}, "ground_state": {"method": "r²SCAN+rVV10", "program": "dft", "energy_above_hull_meV_per_atom": 49, "magnetic_order": "none"}, "notes_on_the_results": {"notes": ["The free electrons' plasma energy is 3.29 eV (4.3 at 14° from a, 2.9 at 14° from c and 2.3 along b). The plasmon is given for light polarised in the direction in which the crystal conducts best. That polarisation's ε₁ first rises through zero at 0.94 eV, but with an ε₂ of 16 that is too damped to count as a plasmon. The lowest zero that is sharp, or has little loss, is the plasmon at 10.83 eV.", "Up to 8 eV, the mean ε₂ of the transitions between bands has a local peak of 24 at 2.2 eV. For light polarised in the direction in which the crystal conducts best, the ε₂ of the transitions between bands is already over 1 at 0.3 eV, the lowest energy that is looked at, so no onset is given. A clear window, in which it stays under 1 just above the plasmon, is looked for only where the plasmon lies under 5 eV.", "At 633 nm, depending on the polarisation, the reflectance runs from 47 to 55%, a contrast of 9 points by the unrounded values.", "The absorption of a small sphere of it in water has no strong, clear peak between 0.5 and 5 eV, but rises to 76 μm² per μm³ by 5 eV. The sphere's plasmon needs ε₁ near −3.5 and a small ε₂.", "From 0.36 eV to 0.94 eV, ε₁ is negative for one polarisation and positive for another, and that is the widest of several such stretches. But to count as hyperbolic it has to be larger in size than ε₂ in both, and no such range is 0.05 eV wide. Within that stretch it comes nearest at 0.61 eV, where ε is −24 + 24i at 11° from a and 16 + 30i along b."]}, "run_times": {"this_property": ["r²SCAN+rVV10 single point with independent-particle optics (8 atoms, 240 k-points, 80 empty bands): 14 min on 16 vCPUs (AMD EPYC)."]}}